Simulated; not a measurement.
{"formula": "K3CeBr6", "space_group": "P2_1/c", "property": "band gap", "method": {"name": "HSE06, without phonons or spin–orbit coupling", "program": "dft", "known_error": "We have no test on such magnets, and in our tests on 44 magnetic insulators of 3d metals HSE06 missed the measured gap by 0.7 eV on average."}, "notes": ["Coordinates of k are in the reciprocal axes of the conventional cell.", "The remaining notes are on the crystal's structure and ground state.", "r²SCAN+U can choose the wrong magnetic order, or give one to a crystal that really has none."], "caution": "The crystal's structure or ground state is in some doubt; see the notes after the results.", "values": {"band_gap_eV": 4.85, "gap_type": "direct", "valence_top_at": "zone-boundary point k = (0.5, 0, 0)", "conduction_bottom_at": "zone-boundary point k = (0.5, 0, 0)", "least_direct_gap_eV": 4.85, "sizes_of_the_largest_moments_within_atomic_spheres_μB": {"Ce": 0.99}}, "structure": {"cell": {"a": 7.799, "b": 8.484, "c": 13.529, "beta": 123.06}, "sites": [["K", "2a", 0, 0, 0], ["K", "4e", 0.2071, 0.0862, 0.7419], ["Ce", "2d", 0.5, 0, 0.5], ["Br", "4e", 0.1354, 0.177, 0.4395], ["Br", "4e", 0.2546, 0.7108, 0.4204], ["Br", "4e", 0.405, 0.0612, 0.2626]], "relaxed_in": "r²SCAN+U (U = 1 eV on Ce)", "starting_structure": "a calculated one from the Alexandria database"}, "ground_state": {"method": "r²SCAN+U", "program": "dft", "energy_above_hull_meV_per_atom": 20, "band_gap_eV": 2.15, "magnetic_order": "ferromagnetic", "kind_of_order_is_decided_in_this_method": false}, "notes_on_the_results": {"notes": ["Both edges belong to the majority spin.", "The valence bands are as high at Γ, to within 0.01 eV.", "The remaining notes are on the crystal's structure and ground state.", "The magnetic order is undecided, since the lowest states are too close to rank with confidence. The spins lie 7.8 Å or more apart and hardly couple, so they would be paramagnetic at all but the lowest temperatures."]}, "run_times": {"this_property": ["HSE06 single point with band energies (20 atoms, 12 k-points, bands at 7 k-points, spin-polarised): 12 min on 32 vCPUs (Intel Xeon)."]}}